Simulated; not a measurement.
{"formula": "BiCuOTe", "space_group": "P4/nmm", "property": "Seebeck coefficient against doping and temperature", "of": {"carriers": "holes"}, "method": {"name": "Boltzmann equation at a constant relaxation time, on HSE06's bands with spin–orbit coupling, as our own script fitted them to its levels and r²SCAN's", "program": "The DFT code and BoltzTraP2 26.3.1", "known_error": "In our tests on five undoped semimetals at 300 K, it had the wrong sign in two, and missed the measured coefficients by 8 to 79 μV/K, while it gave another, Fe₂VAl, a false gap of about 1 eV. In later tests with the DFT code on ScAs and WSi₂, whose bands overlap by over 1 eV, it had the right signs, and missed their small coefficients by up to 7 μV/K. In our tests on 16 doped crystals with gaps under 1 eV in r²SCAN, it missed 66 measured coefficients by 20 μV/K in the median, and nine in ten by under 70."}, "notes": ["BoltzTraP2 interpolated the bands from 403 k-points that symmetry leaves distinct, and misses further points near the edges by about 1 meV.", "Each mass is that of one parabolic band with as many holes and the same conductivity or Seebeck coefficient. Those are of the holes alone, and count the undoped crystal's own among them.", "The values without an axis are for grains of all orientations side by side.", "While one sign of carrier conducts, the coefficient depends on how the relaxation time changes with energy, and not on its length. The second set of values has scattering in proportion to the density of states, which in doped crystals missed measurements by more, nearly always falling short, and sometimes had the wrong sign.", "The highest power factor is sought among the dopings of 10¹⁷ to 10²¹ per cm³ that give the coefficient the carriers' own sign, and leave the Fermi level within 0.5 eV of the gap.", "Doping only moves the Fermi level in the static crystal's bands, which is crude at 10²¹ per cm³. Phonon drag and polarons are left out, and whether the crystal can be so doped or so heated isn't calculated.", "The remaining notes are on the crystal's structure and ground state.", "r²SCAN puts Cu's and Ag's filled d levels too high, so such a compound's gap is typically 0.6 to 1.1 eV too narrow, and can close."], "caution": "Some of these results are doubtful; see the notes after them.", "structure": {"origin_choice": 2, "cell": {"a": 4.026, "c": 9.644}, "sites": [["Bi", "2c", 0.25, 0.25, 0.3741], ["Cu", "2a", 0.75, 0.25, 0], ["O", "2b", 0.75, 0.25, 0.5], ["Te", "2c", 0.25, 0.25, 0.8219]], "relaxed_in": "r²SCAN", "starting_structure": "a calculated one from the Materials Project"}, "values": {"net_doping_per_cm3": [1e+18, 1e+19, 1e+20, 1e+21], "seebeck_coefficient_microvolt_per_K": {"300 K": [439, 338, 179, 55], "600 K": [-33, 133, 257, 98], "900 K": [-40, -10, 190, 128]}, "seebeck_coefficient_with_scattering_by_density_of_states_microvolt_per_K": {"300 K": [266, 126, 49, 34], "600 K": [-110, -14, 117, 58], "900 K": [-104, -92, 39, 81]}, "seebeck_coefficient_by_axis_microvolt_per_K": {"a": {"300 K": [443, 338, 180, 57], "600 K": [-7, 156, 260, 101], "900 K": [-11, 20, 206, 132]}, "c": {"300 K": [405, 336, 171, 34], "600 K": [-171, -14, 226, 64], "900 K": [-186, -166, 56, 85]}}, "conductivity_over_relaxation_time_1e18_per_ohm_m_s": {"300 K": [0.097, 0.83, 7.4, 57], "600 K": [1.4, 1.5, 6.5, 52], "900 K": [5.6, 5.5, 7.4, 48]}, "conductivity_over_relaxation_time_by_axis_1e18_per_ohm_m_s": {"a": {"300 K": [0.13, 1.1, 9.8, 78], "600 K": [1.8, 1.9, 8.7, 72], "900 K": [7.0, 6.9, 9.9, 66]}, "c": {"300 K": [0.034, 0.28, 2.5, 15], "600 K": [0.66, 0.6, 2.0, 13], "900 K": [2.8, 2.6, 2.4, 11]}}, "undoped_seebeck_coefficient_microvolt_per_K": {"300 K": -62, "600 K": -52, "900 K": -44}, "undoped_seebeck_coefficient_with_scattering_by_density_of_states_microvolt_per_K": {"300 K": 27, "600 K": -120, "900 K": -105}, "undoped_seebeck_coefficient_by_axis_microvolt_per_K": {"a": {"300 K": -42, "600 K": -27, "900 K": -15}, "c": {"300 K": -178, "600 K": -186, "900 K": -188}}, "undoped_conductivity_over_relaxation_time_1e18_per_ohm_m_s": {"300 K": 0.049, "600 K": 1.4, "900 K": 5.6}, "undoped_conductivity_over_relaxation_time_by_axis_1e18_per_ohm_m_s": {"a": {"300 K": 0.063, "600 K": 1.8, "900 K": 7.0}, "c": {"300 K": 0.021, "600 K": 0.68, "900 K": 2.8}}, "undoped_carriers_of_each_sign_per_cm3": {"300 K": 2.4e+17, "600 K": 8.3e+18, "900 K": 3.8e+19}, "fermi_level_below_the_valence_band_top_eV": {"300 K": [-0.06, 0.0, 0.07, 0.22], "600 K": [-0.11, -0.08, 0.02, 0.2], "900 K": [-0.13, -0.12, -0.04, 0.18]}, "conductivity_mass_in_electron_masses": {"300 K": [0.33, 0.34, 0.38, 0.49], "600 K": [0.43, 0.43, 0.44, 0.54], "900 K": [0.5, 0.5, 0.51, 0.59]}, "seebeck_mass_in_electron_masses": {"300 K": [1.3, 1.4, 1.7, 1.8], "600 K": [1.7, 1.8, 1.8, 1.8], "900 K": [1.7, 1.7, 1.8, 1.7]}, "highest_power_factor_over_relaxation_time_1e10_W_per_m_K2_s": {"300 K": 27, "600 K": 61, "900 K": 83}, "doping_at_that_power_factor_per_cm3": {"300 K": 3e+20, "600 K": 4e+20, "900 K": 7e+20}, "seebeck_coefficient_at_that_power_factor_microvolt_per_K": {"300 K": 117, "600 K": 156, "900 K": 158}, "gap_of_these_bands_eV": 0.2}, "ground_state": {"method": "r²SCAN", "program": "dft", "energy_above_hull_meV_per_atom": 24, "magnetic_order": "none"}, "notes_on_the_results": {"notes": ["The bands are r²SCAN's, corrected by a fit to HSE06's own levels at 52 k-points. Near the edges the fit misses a point that is left out of it by about 9 meV, on average.", "The bands have a gap of 0.20 eV, against an overlap of 0.10 eV in r²SCAN with spin–orbit coupling. HSE06 was made self-consistent on a thin k-mesh, which can widen a narrow gap by about 0.05 eV.", "Within 0.3 eV of their top, the valence bands have maxima at Z (one valley) and at a point near k = (0.34, 0, 0.5) (4 valleys, 0.05 eV lower). Here k is in the reciprocal axes of the conventional cell. Valleys with a barrier of under 15 meV between them count as one.", "The undoped crystal's own electrons and holes change the coefficient by 10 μV/K or more up to 10¹⁸ per cm³ at 300 K, up to 10¹⁹ at 600 K and up to 10²⁰ at 900 K, and the second set's often at heavier doping and lower temperature too. Those values, of which some even have their sign reversed, hang on the gap, and on giving electrons and holes the same relaxation time.", "The undoped values hang on the gap, and the coefficient above all on the assumption that electrons and holes have the same relaxation time. At 300 K the two sets disagree even in its sign, so the bands alone don't settle it."]}, "run_times": {"this_property": ["r²SCAN+SOC single point with band energies, 10 runs (8 atoms, 300 k-points): from 12 s (bands at 5 k-points) to 25 s (bands at 124 k-points) on 16 vCPUs (AMD EPYC), summing to 3.2 min.", "Gaussian-process model of a hybrid's correction to the bands, 4 runs: 1 s each on 4 vCPUs (AMD EPYC), summing to 4 s.", "HSE06+SOC single point with band energies, 3 runs (8 atoms, 32 k-points, light settings): from 89 s (bands at 12 k-points) to 99 s (bands at 18 k-points) on 16 vCPUs (AMD EPYC), summing to 4.8 min.", "BoltzTraP2, band interpolation and Boltzmann transport (8 atoms, 5 bands, 403 irreducible k-points): 11 s on 4 vCPUs (AMD EPYC).", "BoltzTraP2, band interpolation and search for valleys (8 atoms, 5 bands, 403 irreducible k-points): 11 s on 4 vCPUs (AMD EPYC).", "Together these used 2.1 vCPU-hours."]}}